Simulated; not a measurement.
{"formula": "In2AlF9", "space_group": "P321", "property": "band gap under pressure", "method": {"name": "r²SCAN, from cells of slightly less and more volume with the shape and atoms relaxed, at 0 K", "program": "dft", "known_error": "In our tests of r²SCAN on nine mostly stiff crystals without moments, the gap's dE/d ln V was on average 1.0 eV from the measured one and its dE/dP 7 meV per GPa, though a soft crystal's error per GPa can be many times that."}, "notes": ["The remaining notes are on the crystal's structure and ground state.", "The gap of a halide in r²SCAN is typically 25 to 35% too narrow, by our tests."], "caution": "Some of these results are doubtful; see the notes after them.", "values": {"gap_slope_with_pressure_meV_per_GPa": null, "gap_slope_with_log_volume_eV": null, "least_direct_gap_slope_with_log_volume_eV": null, "hydrostatic_bulk_modulus_GPa": null}, "structure": {"cell": {"a": 5.542, "c": 6.933}, "sites": [["In", "2d", "1/3", "2/3", 0.3164], ["Al", "1a", 0, 0, 0], ["F", "3f", 0.5434, 0, 0.5], ["F", "6g", 0.1501, 0.3089, 0.1491]], "relaxed_in": "r²SCAN", "starting_structure": "a calculated one, made by putting other elements into a structure from the Materials Project or the Crystallography Open Database and relaxing it with the learned potential PET-OMat"}, "ground_state": {"method": "r²SCAN", "program": "dft", "energy_above_hull_meV_per_atom": 27, "band_gap_eV": 5.54, "magnetic_order": "none"}, "notes_on_the_results": {"notes": ["Under pressure the structure rearranges, with atoms moving by up to 0.24 Å, so the numbers that follow may be far off, and don't count as results. With 2% less and more volume (steps of 0.02 in ln V), and the shape and atoms relaxed, the pressure changes by +1.08 and −1.46 GPa, which is a bulk modulus of 63.6 GPa. Each 1% of volume changes a by 0.55% and c by −0.10%. The r²SCAN gap changes by +75 meV when squeezed and by −133 meV when stretched. Those make no single slope. The squeezed side alone gives a dE/d ln V of −3.75 eV and the stretched side −6.65, and neither counts as a result. The least direct gap changes by +43 meV when squeezed and by −123 meV when stretched. Those make no single slope. The squeezed side alone gives a dE/d ln V of −2.13 eV and the stretched side −6.13, and neither counts as a result."]}, "run_times": {"this_property": ["r²SCAN relaxation in a fixed cell, 7 runs (12 atoms, 288 k-points): from 7 s (1 step) to 20 s (5 steps) on 16 vCPUs (AMD EPYC), summing to 1.8 min.", "r²SCAN single point with band energies, 3 runs (12 atoms): from 13 s (72 k-points, bands at 44 k-points) to 15 s (4×4×4 k-mesh, bands at 50 k-points) on 4 vCPUs (AMD EPYC), summing to 41 s.", "Together these used 31 vCPU-minutes."]}}